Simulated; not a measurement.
{"formula": "Ba2AuIn3Sn4", "space_group": "P-4m2", "property": "plasma frequency and Fermi velocity", "method": {"name": "r²SCAN", "program": "The DFT code and BoltzTraP2 26.3.1", "known_error": "In our tests on 28 metals, its plasma frequencies missed the measured ones by 13% in the median and were mostly too high, most of all in the magnets Fe and FeSn, at 1.7 and 2.6 times the measured."}, "notes": ["BoltzTraP2 interpolated the bands from 455 irreducible k-points. The sums over the Fermi surface are at 300 K, without spin–orbit coupling. The plasma frequency is Drude's, unscreened. All electrons are taken to have one mean free path λ, which isn't calculated. Correlations that make electrons heavier are left out.", "The remaining notes are on the crystal's structure and ground state.", "r²SCAN puts grey tin, the reference for Sn, about 0.1 eV per atom too far below white tin, the metal (against the real difference in Mehl et al., arXiv:2010.07168). So a metal's formation energy can be about 0.1 eV too high for each Sn atom, as our fit to measured intermetallics also finds, with a wide scatter. That changes its energy above the hull only where elemental Sn is a competing phase."], "structure": {"cell": {"a": 5.172, "c": 11.279}, "sites": [["Ba", "2g", 0, 0.5, 0.2356], ["Au", "1a", 0, 0, 0], ["In", "1b", 0.5, 0.5, 0], ["In", "2g", 0, 0.5, 0.6299], ["Sn", "1c", 0.5, 0.5, 0.5], ["Sn", "1d", 0, 0, 0.5], ["Sn", "2g", 0, 0.5, 0.8812]], "relaxed_in": "r²SCAN", "starting_structure": "a calculated one from the Alexandria database"}, "values": {"plasma_frequency_eV": 4.45, "rms_fermi_velocity_1e5_m_per_s": 8.24, "resistivity_times_mean_free_path_1e-16_ohm_m2": 23.0, "lowest_plasma_frequency_eV": 1.48, "highest_plasma_frequency_eV": 5.35, "resistivity_times_mean_free_path_along_best_axis_1e-16_ohm_m2": 16.4, "resistivity_times_mean_free_path_along_worst_axis_1e-16_ohm_m2": 120}, "ground_state": {"method": "r²SCAN", "program": "dft", "energy_above_hull_meV_per_atom": 64, "magnetic_order": "none"}, "notes_on_the_results": {"notes": ["The plasma frequency is 5.35 eV in the ab plane and 1.48 along c, with a root mean square of 4.45. On their own k-mesh, these sums have 0.34 states per eV and atom at the Fermi level.", "The resistivity times λ is 16.4 × 10⁻¹⁶ Ω m² in the ab plane and 120 along c, with a harmonic mean of 23.0."]}, "run_times": {"this_property": ["r²SCAN single point with band energies (10 atoms, 144 k-points, bands at 40 k-points): 34 s on 4 vCPUs (Intel Xeon).", "r²SCAN single point with band energies, 6 runs (10 atoms, 144 k-points): from 19 s (bands at 75 k-points) to 76 s (bands at 320 k-points) on 16 vCPUs (Intel Xeon), summing to 5.5 min.", "BoltzTraP2, band interpolation and Boltzmann transport, 4 runs (10 atoms, 5 bands): from 4 s (40 irreducible k-points) to 6 s (455 irreducible k-points) on 4 vCPUs (AMD EPYC), summing to 20 s.", "Together these used 92 vCPU-minutes."]}}